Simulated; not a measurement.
{"formula": "YMoN3", "space_group": "C2/c", "property": "dielectric response", "method": {"name": "r²SCAN perturbation theory, at 0 K", "program": "dft", "known_error": "In our tests against measurements, in r²SCAN, electronic permittivities over 5, in transition metals' compounds, were typically 16% too high (12 crystals), and static ones under 20 in those compounds were 13% off (10, mostly measured at room temperature)."}, "notes": ["The indices and the reflectance, at normal incidence, hold well below the gap and above the vibrations, and the polarisability is by Clausius and Mossotti's relation. A single permittivity is a mean over directions, and the single index and the reflectance follow from the mean electronic permittivity. The principal indices are listed lowest first, and the birefringence is their spread.", "Tensors have x along a and y in the plane of a and b, and a Born tensor is that of the atom at its site's listed position, with a row for each direction of the field. An element's sites are numbered in the structure's order.", "The listed frequencies are harmonic, at Γ and transverse, with each degenerate set given once. Stability away from Γ wasn't calculated.", "The remaining notes are on the crystal's structure and ground state.", "The gap in r²SCAN is typically 20 to 30% too narrow, by our tests."], "structure": {"cell": {"a": 10.925, "b": 9.395, "c": 6.199, "beta": 110.72}, "sites": [["Y", "4e", 0, 0.0871, 0.25], ["Y", "4e", 0, 0.698, 0.25], ["Mo", "8f", 0.2097, 0.4078, 0.2359], ["N", "8f", 0.1107, 0.1117, 0.6523], ["N", "8f", 0.1344, 0.2414, 0.1515], ["N", "8f", 0.1417, 0.495, 0.4532]], "relaxed_in": "r²SCAN", "starting_structure": "a calculated one from the Materials Project"}, "values": {"static_permittivity": 17.5, "electronic_permittivity": 7.18, "ionic_permittivity": 10.3, "refractive_index": 2.68, "principal_refractive_indices": [2.58, 2.646, 2.81], "birefringence": 0.23, "reflectance_below_the_gap": 0.208, "electronic_polarisability_Å3_per_formula_unit": 12.0, "static_permittivity_tensor": [[19.5, 0, 1.9], [0, 14.7, 0], [1.9, 0, 18.4]], "electronic_permittivity_tensor": [[7.02, 0, 0.12], [0, 6.66, 0], [0.12, 0, 7.88]], "born_charges_e": [{"site": "Y1", "mean": 4.73, "tensor": [[5.07, 0, 0.28], [0, 4.8, 0], [0.24, 0, 4.33]]}, {"site": "Y2", "mean": 3.74, "tensor": [[4.16, 0, 0.92], [0, 3.7, 0], [0.64, 0, 3.36]]}, {"site": "Mo", "mean": 4.83, "tensor": [[4.59, 0.45, -0.18], [-0.55, 3.74, 0.36], [-0.15, 0.51, 6.17]]}, {"site": "N1", "mean": -3.19, "tensor": [[-4.73, 0.3, -1.12], [0.64, -2.26, 0.39], [-1.3, -0.05, -2.59]]}, {"site": "N2", "mean": -2.69, "tensor": [[-2.39, -1.95, -0.52], [-1.51, -3.57, -0.59], [-0.33, -0.5, -2.11]]}, {"site": "N3", "mean": -3.18, "tensor": [[-2.09, 1.04, 1.23], [0.89, -2.16, -1.58], [1.34, -2.26, -5.31]]}], "infrared_active_frequencies_cm-1": [88, 130, 133, 176, 181, 192, 224, 225, 239, 244, 280, 301, 341, 378, 408, 418, 438, 447, 464, 477, 514, 709, 727, 754, 881, 971, 1000], "permittivity_that_each_adds": [0.75, 0.63, 0.25, 0.51, 0.55, 0.5, 0.24, 0.77, 0.02, 0.93, 0.37, 0.12, 0.24, 0.43, 0.15, 0.06, 0.33, 0.23, 0.0, 0.15, 0.03, 1.39, 1.07, 0.29, 0.27, 0.01, 0.02], "other_optical_frequencies_cm-1": [75, 89, 96, 127, 130, 149, 160, 177, 192, 221, 222, 244, 246, 294, 304, 328, 399, 399, 425, 427, 458, 496, 502, 545, 720, 722, 768, 853, 971, 999], "highest_polar_longitudinal_frequency_cm-1": 1012}, "ground_state": {"method": "r²SCAN", "program": "dft", "energy_above_hull_meV_per_atom": 0, "magnetic_order": "none"}, "notes_on_the_results": {"notes": ["Of the 10.3 that the ions add to the mean permittivity, 1.39 comes from the vibration at 709 cm⁻¹ (kinetic energy 90% N), 1.07 from that at 727 cm⁻¹ (82% N and 18% Mo) and 0.93 from that at 244 cm⁻¹ (52% N, 33% Y and 15% Mo). The lowest vibration that adds 0.1 or more is at 88 cm⁻¹ (61% Y, 21% Mo and 19% N), and adds 0.75. The polar vibrations' mean frequency, weighted by what each adds and taken over inverse squares, is 202 cm⁻¹.", "The lowest optical vibration's kinetic energy is 80% Y and 12% Mo, and the highest one's 98% N.", "The structure's symmetry forbids piezoelectricity."]}, "run_times": {"this_property": ["r²SCAN DFPT Γ-point phonons, permittivity and Born charges with their ground state (20 atoms, 48 k-points, 192-point k-mesh for the field's response in a reduced basis): 12 min on 16 vCPUs (AMD EPYC)."]}}